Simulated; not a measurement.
{"formula": "Ni3V2O8", "space_group": "Cmce", "property": "lattice thermal conductivity", "of": {"temperature_K": 300}, "method": {"name": "the phonons' Boltzmann equation with three-phonon, four-phonon and isotope scattering but none by spins, and wave-like tunnelling between branches, on forces from r²SCAN+U", "program": "The DFT code, phono3py 4.13 and FourPhonon 1.3, with our own scripts for the force constants", "known_error": "In our test of r²SCAN near 300 K on 44 crystals that are bonded in three dimensions, it lay typically 13% above single crystals' measured values and 50% above polycrystals', and one in ten was off by a factor of 2. None of those was a metal or a magnet, or held hydrogen."}, "notes": ["The crystal is taken as perfectly ordered, and any mixing of its elements on one kind of site, as in a solid solution, would usually lower the conductivity, and greatly if their masses differ widely.", "The conductivity is a mean over directions, for the perfect lattice as it is at 0 K, whether or not that survives to this temperature.", "The force constants were fitted to the forces in 54 randomly displaced supercells, with Born charges found by perturbation theory with PBEsol+U, on the crystal as relaxed in that.", "The strongest bonds set the cubic forces' share, which says little of a loosely held atom.", "The carriers' medians are weighted by the heat that each mode carries, and that of the free path needn't be the product of the other two. These medians follow whichever modes still carry the heat, so more scattering can raise them.", "Branches are counted from the lowest at each wavevector.", "The phonons' mesh has 210 wavevectors, and a listed mode's share of the heat is that of all its equivalent wavevectors together. The modes nearest Γ also stand for the longer waves that the mesh misses, so their shares, and those of the lowest frequencies, depend on the mesh.", "Tunnelling between branches is in the conductivity, and is left out of the shares of the heat and of the medians. Tunnelling isn't calculated again for any figure in grains, with one isotope or without four-phonon scattering.", "The grains' walls are taken to scatter every phonon.", "The heat capacity and the diffusivity too are the vibrations' alone.", "Wavevectors q are in the reciprocal axes of the conventional cell.", "The remaining notes are on the crystal's structure and ground state.", "In our tests on oxides of divalent Mn or Ni, the gap in r²SCAN with a U was mostly too narrow, by up to 1.8 eV.", "r²SCAN+U can choose the wrong magnetic order, or give one to a crystal that really has none."], "caution": "The crystal's structure or ground state is in some doubt; see the notes after the results.", "values": {"conductivity_W_per_m_K": 12, "conductivity_by_axis_W_per_m_K": {"a": 13, "b": 11, "c": 14}, "isotopically_pure_conductivity_W_per_m_K": 12, "conductivity_in_100_nm_grains_W_per_m_K": 6.7, "lattice_thermal_diffusivity_mm2_per_s": 4.3, "isochoric_heat_capacity_MJ_per_m3_K": 2.86, "heat_carriers": {"median_free_path_nm": 80, "median_speed_km_per_s": 3.6, "median_lifetime_ps": 21, "percent_of_heat_capacity_that_carries_half_the_heat": 0.61}, "frequency_below_which_heat_is_carried_cm-1": {"50%": 74, "90%": 148}, "percent_of_heat_by_frequency_cm-1": {"0 to 50": 28, "50 to 75": 23, "75 to 100": 22, "100 to 125": 13, "125 to 150": 6, "150 to 175": 2, "175 to 200": 2, "200 to 225": 1, "over 225": 4}, "percent_of_heat_by_branch": {"1": 29, "2": 28, "3": 23, "4": 5, "5": 5, "6": 1, "7 to 78": 10}, "modes_that_carry_the_most_heat": [{"branch": 1, "at": "q = (0, 0, 1/5)", "equivalent_wavevectors": 2, "frequency_cm-1": 29, "speed_km_per_s": 3.6, "lifetime_ps": 170, "percent_of_heat": 4.4}, {"branch": 2, "at": "q = (0, 0, 1/5)", "equivalent_wavevectors": 2, "frequency_cm-1": 32, "speed_km_per_s": 3.9, "lifetime_ps": 120, "percent_of_heat": 3.8}, {"branch": 1, "at": "q = (0, 1/3, 0)", "equivalent_wavevectors": 2, "frequency_cm-1": 34, "speed_km_per_s": 3.5, "lifetime_ps": 120, "percent_of_heat": 3.6}, {"branch": 2, "at": "q = (1/7, 0, 0)", "equivalent_wavevectors": 2, "frequency_cm-1": 32, "speed_km_per_s": 3.9, "lifetime_ps": 110, "percent_of_heat": 3.3}, {"branch": 3, "at": "q = (0, 1/3, 1/5)", "equivalent_wavevectors": 4, "frequency_cm-1": 85, "speed_km_per_s": 6.2, "lifetime_ps": 22, "percent_of_heat": 3.3}, {"branch": 3, "at": "q = (1/7, 0, 1/5)", "equivalent_wavevectors": 4, "frequency_cm-1": 79, "speed_km_per_s": 6.5, "lifetime_ps": 22, "percent_of_heat": 3.3}, {"branch": 2, "at": "q = (1/7, 1/3, 1/5)", "equivalent_wavevectors": 8, "frequency_cm-1": 58, "speed_km_per_s": 3.7, "lifetime_ps": 31, "percent_of_heat": 2.9}, {"branch": 3, "at": "q = (0, 1/3, 0)", "equivalent_wavevectors": 2, "frequency_cm-1": 69, "speed_km_per_s": 6.6, "lifetime_ps": 26, "percent_of_heat": 2.9}], "heat_capacity_weighted_anharmonic_linewidth_percent_of_frequency": 1.4, "cubic_forces_at_classical_thermal_displacements_percent_of_harmonic": 15, "four_phonon_percent_of_heat_carrying_phonons_scattering": 3, "tunnelling_percent_of_conductivity": 4}, "structure": {"cell": {"a": 5.92, "b": 11.402, "c": 8.237}, "sites": [["Ni", "4a", 0, 0, 0], ["Ni", "8e", 0.25, 0.1304, 0.25], ["V", "8f", 0, 0.124, 0.6188], ["O", "8f", 0, -0.0004, 0.2459], ["O", "8f", 0, 0.2489, 0.2298], ["O", "16g", 0.2338, 0.1187, 0.4992]], "relaxed_in": "r²SCAN+U (U = 2.4 eV on Ni and 1 eV on V)", "starting_structure": "a measured one from the Crystallography Open Database"}, "ground_state": {"method": "r²SCAN+U", "program": "dft", "energy_above_hull_meV_per_atom": 0, "magnetic_order": "ferrimagnetic", "kind_of_order_is_decided_in_this_method": false}, "notes_on_the_results": {"notes": ["The forces are those of the ferrimagnetic state that was calculated, at 0 K. Its spins then have less symmetry than the crystal, so the fit averages the force constants over their domains, and misses the harmonic forces by 0.4%. Heat that the spins carry is left out, and so is their scattering of phonons. That scattering would lower the lattice's part, above all where the spins are disordered. In our test at 300 K, MnF₂, MnO and MnTe, and NiO and Fe₂O₃ with a U, came out at 0.7 to 1.4 times their measured conductivities, but Cr₂O₃ at 3.4 times.", "The conductivity would be 3% higher without four-phonon scattering, and unchanged in the relaxation-time approximation.", "Our own correction for the longest sound waves, which phono3py's mesh samples poorly, gives 18% of the conductivity.", "A separate calculation of its harmonic spectrum, by frozen waves, found no imaginary mode at its own wavevectors.", "The remaining notes are on the crystal's structure and ground state.", "The magnetic order is undecided, since the lowest states are too close to rank with confidence.", "The gap depends on the order: in r²SCAN+U and on the same k-points, another state, with opposed spins and no net moment, has a gap that is 0.07 eV wider."]}, "run_times": {"this_property": ["Drawing of randomly displaced supercells: 2 s on 4 vCPUs (AMD EPYC).", "r²SCAN+U single point, 58 runs (spin-polarised): from 76 s (78 atoms, 4 k-points) to 12 min (130 atoms, 2×2×2 k-mesh) on 16 vCPUs (AMD EPYC), summing to 3.4 h.", "PBEsol+U single point (26 atoms, 45 k-points, spin-polarised): 34 s on 4 vCPUs (AMD EPYC).", "PBEsol+U single point (26 atoms, 160 k-points, spin-polarised): 61 s on 16 vCPUs (Intel Xeon).", "PBEsol+U relaxation (26 atoms, 45 k-points, spin-polarised, 6 steps): 78 s on 16 vCPUs (Intel Xeon).", "PBEsol+U single point with band energies, 3 runs (26 atoms, 160 k-points, spin-polarised): from 72 s (bands at 64 k-points) to 1.7 min (bands at 25 k-points) on 16 vCPUs (Intel Xeon), summing to 4.2 min.", "PBEsol+U DFPT permittivity and Born charges with their ground state (26 atoms, 60 k-points, 144-point k-mesh for the field's response in a reduced basis, spin-polarised): 7.4 min on 16 vCPUs (AMD EPYC).", "phono3py and FourPhonon, phonon Boltzmann transport with three-phonon scattering and randomly sampled four-phonon processes, after a fit of force constants to given forces (26 atoms, 210 three-phonon q-points): 5.4 min on 16 vCPUs (AMD EPYC).", "Together these used 59 vCPU-hours."]}}